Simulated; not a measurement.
{"formula": "AgCd2AlO4", "space_group": "I-42m", "property": "electronic permittivity and Born charges", "method": {"name": "HSE06 perturbation theory, with the ions held, on the structure from r²SCAN", "program": "dft", "known_error": "In our tests of HSE06 on 19 crystals without moments, the electronic permittivity was typically 2% from the measured one, and at worst 35% too low."}, "notes": ["The indices and the reflectance, at normal incidence, hold well below the gap and above the vibrations, and the polarisability is by Clausius and Mossotti's relation. A single permittivity is a mean over directions, and the single index and the reflectance follow from the mean electronic permittivity. The principal indices are listed lowest first, and the birefringence is their spread.", "Tensors have x along a and y in the plane of a and b, and a Born tensor is that of the atom at its site's listed position, with a row for each direction of the field.", "The structure's stability wasn't tested in HSE06.", "The remaining notes are on the crystal's structure and ground state.", "r²SCAN puts Cu's and Ag's filled d levels too high, so such a compound's gap is typically 0.8 to 1.5 eV too narrow, and can close."], "caution": "Some of these results are doubtful; see the notes after them.", "values": {"electronic_permittivity": 3.91, "refractive_index": 1.98, "principal_refractive_indices": [1.956, 1.989, 1.989], "birefringence": 0.033, "reflectance_below_the_gap": 0.108, "electronic_polarisability_Å3_per_formula_unit": 13.5, "electronic_permittivity_tensor": [[3.95, 0, 0], [0, 3.95, 0], [0, 0, 3.82]], "born_charges_e": [{"site": "Ag", "mean": 1.27, "tensor": [[1.39, 0, 0], [0, 1.39, 0], [0, 0, 1.03]]}, {"site": "Cd", "mean": 2.32, "tensor": [[2.35, -0.09, 0], [0.09, 2.35, 0], [0, 0, 2.26]]}, {"site": "Al", "mean": 2.48, "tensor": [[2.49, 0, 0], [0, 2.49, 0], [0, 0, 2.47]]}, {"site": "O", "mean": -2.1, "tensor": [[-2.15, -0.06, 0.18], [-0.06, -2.15, 0.18], [0.14, 0.14, -2.01]]}]}, "structure": {"cell": {"a": 5.116, "c": 8.756}, "sites": [["Ag", "2a", 0, 0, 0], ["Cd", "4d", 0, 0.5, 0.25], ["Al", "2b", 0, 0, 0.5], ["O", "8i", 0.2011, 0.2011, 0.3854]], "relaxed_in": "r²SCAN", "starting_structure": "a calculated one from the Alexandria database"}, "ground_state": {"method": "r²SCAN", "program": "dft", "energy_above_hull_meV_per_atom": 93, "magnetic_order": "none"}, "notes_on_the_results": {"notes": ["Where the gap without exact exchange is narrow or closed, as it is here, HSE06's electronic permittivity can be far off."]}, "run_times": {"this_property": ["HSE06 single point (8 atoms, 75 k-points): 14 s on 16 vCPUs (AMD EPYC).", "HSE06 DFPT permittivity and Born charges with their ground state (8 atoms, 75 k-points, further k-points of its own for the field's response): 82 s on 16 vCPUs (AMD EPYC).", "Together these used 26 vCPU-minutes."]}}